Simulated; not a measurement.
{"formula": "SrCaZnAsP", "space_group": "Cmc2_1", "property": "elastic stiffness", "method": {"name": "r²SCAN, from the stresses under strains of about 1% with the atoms relaxed, at 0 K", "program": "dft", "known_error": "In our tests of r²SCAN on semiconductors and insulators without moments, the bulk modulus was typically 6% from the measured one (167 crystals), and the shear modulus 4%, mostly too high (57)."}, "notes": ["The constants are the independent ones, in Voigt's notation, with x along a and y in the plane of a and b.", "The first three moduli are a polycrystal's, as Hill's means of Reuss's and Voigt's bounds, and they give the sound speeds and the Debye temperature. The hydrostatic bulk modulus is a single crystal's, in the limit of zero pressure. The minimum conductivity is Cahill's estimate of what vibrations alone would carry in the same solid fully disordered, at high temperature, and isn't the crystal's.", "An elastically stable crystal can still have unstable vibrations.", "The remaining notes are on the crystal's structure and ground state.", "The gap in r²SCAN is typically 20 to 30% too narrow, by our tests."], "structure": {"cell": {"a": 4.223, "b": 16.565, "c": 6.88}, "sites": [["Sr", "4a", 0, 0.1988, 0], ["Ca", "4a", 0, 0.0244, 0.2975], ["Zn", "4a", 0, 0.4095, 0.1443], ["As", "4a", 0, 0.1642, 0.5471], ["P", "4a", 0, 0.443, 0.5058]], "relaxed_in": "r²SCAN", "starting_structure": "a calculated one from the Open Quantum Materials Database"}, "values": {"bulk_modulus_GPa": 52.4, "shear_modulus_GPa": 35.1, "young_modulus_GPa": 86.2, "poisson_ratio": 0.23, "elastically_stable": true, "elastic_constants_GPa": {"C11": 125, "C12": 39.6, "C13": 26.3, "C22": 95.8, "C23": 34.2, "C33": 67.5, "C44": 32.3, "C55": 40.9, "C66": 46.1}, "density_g_per_cm3": 4.13, "hydrostatic_bulk_modulus_GPa": 50.6, "bulk_modulus_bounds_GPa": [50.6, 54.3], "shear_modulus_bounds_GPa": [33.9, 36.4], "universal_anisotropy_index": 0.44, "bulk_over_shear_modulus": 1.49, "young_moduli_along_x_y_z_GPa": [106, 72.4, 53.9], "linear_compressibilities_along_x_y_z_per_TPa": [4.21, 4.88, 10.7], "longitudinal_sound_speed_km_per_s": 4.9, "transverse_sound_speed_km_per_s": 2.92, "mean_sound_speed_km_per_s": 3.23, "debye_temperature_K": 333, "minimum_lattice_thermal_conductivity_W_per_m_K": 0.72}, "ground_state": {"method": "r²SCAN", "program": "dft", "energy_above_hull_meV_per_atom": 0, "magnetic_order": "none"}, "run_times": {"this_property": ["r²SCAN relaxation in a fixed cell for the elastic constants, 7 runs (10 atoms, 120 k-points): from 16 s (3 steps) to 32 s (4 steps) on 16 vCPUs (AMD EPYC), summing to 2.5 min."]}}